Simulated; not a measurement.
{"formula": "Sc3Mg4In", "space_group": "Immm", "property": "relaxed structure and formation energy", "method": {"name": "r²SCAN", "program": "dft", "known_error": "On alloys and other crystals with few anions or none in our tests, it missed measured formation enthalpies by 0.05 eV per atom and volumes by 1.5% on average. Its competing phases and elements may have used any of our builds. Put on one zero, their energies agreed within 0.13 meV per atom in nine of ten, but about one magnetic run in fifty ended in another state."}, "notes": ["The hull is built from a list of measured and predicted phases of these elements, in the same method. Most of those were relaxed by a learned potential and then loosely by DFT, which in a few left the potential's cell as it was.", "In our tests the cohesive energies of 22 transition metals missed by 0.4 eV per atom on average, and a compound carries its elements' errors in proportion.", "The states at the Fermi level are averaged over about 0.1 eV.", "A label such as Sc1 counts that element's sites, in the structure's order.", "The formation energy is relative to hcp Sc (ferromagnetic in r²SCAN, unlike the real metal; the moments lower that metal by about 40 meV per Sc atom), hcp Mg and tetragonal In.", "Our list of phases has no other structure of this formula, so none was compared.", "r²SCAN can give a metal moments that are too large, or that the real one lacks, and can choose the wrong order."], "values": {"formation_energy_eV_per_atom": -0.158, "energy_above_hull_meV_per_atom": 38, "cohesive_energy_eV_per_atom": 2.82, "band_gap_eV": 0.0, "states_at_fermi_level_per_eV_per_atom": 0.6, "unenhanced_sommerfeld_coefficient_mJ_per_K2_per_mol_of_atoms": 1.42, "density_g_per_cm3": 3.16, "volume_Å3_per_atom": 22.79, "magnetic_order": "antiferromagnetic", "kind_of_order_is_decided_in_this_method": true, "net_moment_μB_per_formula_unit": 0.0, "dimensions_of_bonding": 3, "is_polar": false, "nearest_neighbours_Å": {"Mg–Mg": 3.01, "Sc–In": 3.08, "Sc–Mg": 3.18}, "neighbours": {"Sc1": "4 Mg at 3.18 Å, 4 Sc at 3.18 Å and 4 In at 3.22 Å [cuboctahedron]", "Sc2": "2 In at 3.08 Å, 2 Sc at 3.18 Å and 8 Mg (4 at 3.21 and 4 at 3.22 Å) [cuboctahedron]", "Mg1": "8 Mg (2 at 3.01, 2 at 3.20 and 4 at 3.22 Å) and 4 Sc at 3.21 Å [cuboctahedron]", "Mg2": "4 Mg (2 at 3.01 and 2 at 3.20 Å), 6 Sc (2 at 3.18 and 4 at 3.22 Å) and 2 In at 3.28 Å [cuboctahedron]", "In": "8 Sc (4 at 3.08 and 4 at 3.22 Å) and 4 Mg at 3.28 Å [cuboctahedron]"}, "lowest_mixture_of_other_formulas": [{"formula": "ScMg3", "space_group": "P6_3/mmc", "share_of_atoms": 0.5, "formation_energy_eV_per_atom": -0.033, "structure_is_from": "the Materials Project"}, {"formula": "Sc2MgIn", "space_group": "Cmcm", "share_of_atoms": 0.5, "formation_energy_eV_per_atom": -0.36, "structure_is_from": "OQMD"}], "energy_above_that_mixture_meV_per_atom": 38}, "structure": {"cell": {"a": 4.415, "b": 4.688, "c": 17.616}, "sites": [["Sc", "2a", 0, 0, 0], ["Sc", "4j", 0.5, 0, 0.378], ["Mg", "4i", 0, 0, 0.2461], ["Mg", "4j", 0.5, 0, 0.1299], ["In", "2c", 0.5, 0.5, 0]], "relaxed_in": "r²SCAN", "before_relaxation": {"source": "a calculated one from the Alexandria database", "space_group": "Immm", "cell": {"a": 4.403, "b": 4.69, "c": 17.685}, "sites": [["Sc", "2a", 0, 0, 0], ["Sc", "4j", 0.5, 0, 0.3773], ["Mg", "4i", 0, 0, 0.2461], ["Mg", "4j", 0.5, 0, 0.129], ["In", "2c", 0.5, 0.5, 0]]}}, "notes_on_the_results": {"notes": ["DFT reaches this structure both by itself and after a learned potential has taken the relaxation's first steps. No distortion of lower symmetry was looked for, except any that an order of spins or orbitals brings, so the crystal may be unstable against one."]}, "run_times": {"relaxation_and_ground_state": ["The learned potential PET-MAD, first guess at the structure, which DFT may not use (8 atoms): 11 s on 4 vCPUs (AMD EPYC).", "r²SCAN single point, 7 runs (8 atoms): from 8 s (48 k-points, spin-polarised) to 20 s (243 k-points, spin-polarised, light settings) on 4 vCPUs (AMD EPYC), summing to 97 s.", "r²SCAN single point, 12 runs (spin-polarised): from 11 s (16 atoms, 144 k-points, light settings) to 29 s (16 atoms, 288 k-points) on 16 vCPUs (AMD EPYC), summing to 3.6 min.", "r²SCAN relaxation, 2 runs (8 atoms, spin-polarised): 15 s (243 k-points, 5 steps) and 22 s (200 k-points, 10 steps) on 16 vCPUs (AMD EPYC).", "r²SCAN relaxation (8 atoms, 72 k-points, spin-polarised, 3 steps): 15 s on 4 vCPUs (AMD EPYC).", "r²SCAN single point with band energies (16 atoms, 288 k-points, bands at 196 k-points, spin-polarised): 40 s on 16 vCPUs (AMD EPYC).", "Together these used 86 vCPU-minutes."]}}